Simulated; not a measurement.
{"formula": "AgSn2Sb3", "space_group": "Cc", "property": "plasma frequency and Fermi velocity", "method": {"name": "r²SCAN+rVV10", "program": "The DFT code and BoltzTraP2 26.3.1", "known_error": "In our tests on 28 metals, its plasma frequencies missed the measured ones by 13% in the median and were mostly too high, most of all in the magnets Fe and FeSn, at 1.7 and 2.6 times the measured."}, "notes": ["BoltzTraP2 interpolated the bands from 1233 irreducible k-points. The sums over the Fermi surface are at 300 K, without spin–orbit coupling. The plasma frequency is Drude's, unscreened. All electrons are taken to have one mean free path λ, which isn't calculated. Correlations that make electrons heavier are left out."], "caution": "Some of these results are doubtful; see the notes after them.", "values": {"plasma_frequency_eV": 0.96, "rms_fermi_velocity_1e5_m_per_s": 4.57, "resistivity_times_mean_free_path_1e-16_ohm_m2": 258, "lowest_plasma_frequency_eV": 0.69, "highest_plasma_frequency_eV": 1.26, "resistivity_times_mean_free_path_along_best_axis_1e-16_ohm_m2": 155, "resistivity_times_mean_free_path_along_worst_axis_1e-16_ohm_m2": 456}, "structure": {"cell": {"a": 7.872, "b": 13.724, "c": 7.896, "beta": 109.16}, "sites": [["Ag", "4a", 0, 0.0844, 0], ["Sn", "4a", 0.0063, 0.2501, 0.5143], ["Sn", "4a", 0.0258, 0.4186, 0.0154], ["Sb", "4a", 0.3671, 0.0812, 0.1329], ["Sb", "4a", 0.3913, 0.2535, 0.6302], ["Sb", "4a", 0.4017, 0.423, 0.1416]], "relaxed_in": "r²SCAN+rVV10", "starting_structure": "a calculated one from the Alexandria database"}, "ground_state": {"method": "r²SCAN+rVV10", "program": "dft", "energy_above_hull_meV_per_atom": 73, "magnetic_order": "none"}, "notes_on_the_results": {"notes": ["The plasma frequency is 1.26 eV at 6° from the normal to the ab plane, 0.83 at 6° from a and 0.69 along b, with a root mean square of 0.96. On their own k-mesh, these sums have 0.056 states per eV and atom at the Fermi level.", "The resistivity times λ is 155 × 10⁻¹⁶ Ω m² at 5° from the normal to the ab plane, 335 at 5° from a and 456 along b, with a harmonic mean of 258.", "In this method it has few carriers, whose number rests on a slight overlap of the bands, so these figures are only rough."]}, "run_times": {"this_property": ["r²SCAN+rVV10 single point with band energies, 7 runs (12 atoms, 5×5×5 k-mesh): from 28 s (bands at 64 k-points) to 3.5 min (bands at 1,233 k-points) on 16 vCPUs (AMD EPYC), summing to 8.3 min.", "BoltzTraP2, band interpolation and Boltzmann transport, 4 runs (12 atoms, 5 bands): from 3 s (64 irreducible k-points) to 9 s (1,233 irreducible k-points) on 4 vCPUs (AMD EPYC), summing to 22 s.", "Together these used 2.2 vCPU-hours."]}}